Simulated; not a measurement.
{"formula": "K2CdSnBr6", "space_group": "R3", "property": "refractive index and optical absorption", "method": {"name": "r²SCAN+rVV10 by independent particles, moved to HSE06's gap, without excitons, local fields, phonons or spin–orbit coupling", "program": "dft", "known_error": "In our tests on 54 crystals with direct gaps over 1.2 eV, it missed the refractive index measured below the gap by 3% on average, while Abbe numbers were about a quarter too high, and absorption near the edge was often only half the measured."}, "notes": ["The onsets share the error of HSE06's gap. In our tests on 31 oxides and halides of Zn, Cd, Ga, In, Ge, Sn or Sb, HSE06's gap was nearly always narrower than the measured one, by 0.55 eV on average.", "Coordinates of k are in the reciprocal axes of the conventional cell.", "The remaining notes are on the crystal's structure and ground state.", "The gap of a halide in r²SCAN+rVV10 is typically 25 to 35% too narrow, by our tests."], "caution": "Some of these results are doubtful; see the notes after them.", "values": {"refractive_index_at_long_wavelengths": 2.01, "electronic_permittivity": 4.05, "refractive_index_at_589_nm": 2.14, "refractive_index_at_589_nm_by_polarisation": {"across c": 2.15, "along c": 2.13}, "birefringence_at_long_wavelengths": 0.023, "birefringence_at_589_nm": 0.025, "abbe_number": null, "onset_of_direct_absorption_at_1_per_μm_eV": 3.06, "onset_above_band_gap_eV": 0.54, "onset_of_direct_absorption_at_10_per_μm_eV": 3.09, "direct_absorption_at_589_nm_per_μm": 0, "efficiency_of_an_ideal_solar_cell_0.5_μm_thick_by_direct_absorption_percent": 3.1}, "structure": {"cell": {"a": 7.816, "c": 19.053}, "sites": [["K", "3a", 0, 0, 0], ["K", "3a", 0, 0, 0.4989], ["Cd", "3a", 0, 0, 0.7222], ["Sn", "3a", 0, 0, 0.2229], ["Br", "9b", 0.0052, 0.4097, 0.4646], ["Br", "9b", 0.0829, 0.7302, 0.3011]], "relaxed_in": "r²SCAN+rVV10", "starting_structure": "a calculated one from the Alexandria database"}, "ground_state": {"method": "r²SCAN+rVV10", "program": "dft", "energy_above_hull_meV_per_atom": 47, "magnetic_order": "none"}, "notes_on_the_results": {"notes": ["Every transition is moved up by 0.47 eV, which makes the least direct gap 3.06 eV, as in HSE06. The band gap in HSE06 is 2.51 eV, and without phonons nothing is absorbed between the two.", "The transition across r²SCAN+rVV10's least direct gap, at the zone-boundary point k = (0.5, 0, 0.5), is allowed: its Kane energy 2|p|²/m is 2.08 eV, as a mean over polarisations (2.7 across c and 0.88 along c).", "Up to 10 eV, the mean ε₂, smoothed by 0.1 eV, has peaks of 4.1 at 3.3 eV, 5.0 at 4.6 eV, 5.1 at 5.8 eV and 4.9 at 8.9 eV.", "The mean index rises by 0.1421 from 656 to 486 nm, for an Abbe number of 8.1, which doesn't count, since with phonons the crystal would absorb some of that light across its indirect gap.", "Sunlight (AM1.5G) offers 6.0 mA/cm² above the band gap of 2.51 eV, of which a film 500 nm thick on a mirror, with no reflection at its front, absorbs 1.6 by direct transitions. With only the radiative loss of a perfect absorber with that gap, a film's efficiency would be 3.1%. With so indirect a gap a real film also absorbs with a phonon's help, as silicon does, and could be far more efficient.", "Spin–orbit coupling, which is left out, narrows the least direct gap by 0.05 eV, and may move the onsets by as much."]}, "run_times": {"this_property": ["HSE06 single point with band energies (10 atoms, 3×3×3 k-mesh, bands at 3 k-points): 11 s on 16 vCPUs (AMD EPYC).", "r²SCAN+rVV10 single point with independent-particle optics (10 atoms, 4×4×4 k-mesh, 105 bands, k·p interpolation between the k-points): 72 s on 4 vCPUs (Intel Xeon).", "r²SCAN+rVV10 single point with independent-particle optics (10 atoms, 4×4×4 k-mesh, 1 k-point for the optics, 24 empty bands): 38 s on 4 vCPUs (Intel Xeon).", "Together these used 10 vCPU-minutes."]}}